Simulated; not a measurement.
{"formula": "ZnF2", "space_group": "P4_2/mnm", "property": "infrared spectrum", "method": {"name": "r²SCAN, from the harmonic vibrations at Γ and the Born charges", "program": "dft", "known_error": "In our tests of r²SCAN on 200 measured infrared and Raman lines of 41 crystals, half of the frequencies were within 1.6% and nine in ten within 7%, soft ones worst, but no intensity was compared with a measurement."}, "notes": ["By symmetry, the optical modes are A1g + B1g + B2g + Eg, seen in Raman spectra alone; A2u + 3Eu, seen in infrared spectra alone; and A2g + 2B1u, seen in neither.", "The lines are at their harmonic, transverse frequencies. Stability away from Γ wasn't calculated. Intensities are areas, averaged over directions and for a mole of the formula as it's written. A relative one has the largest as 100, and is null where symmetry forbids the line. Brackets give the direction of the field that is absorbed. Only the main shares of the kinetic energy are given. A line with no motion named may still stretch bonds.", "The remaining notes are on the crystal's structure and ground state.", "The gap of a halide in r²SCAN is typically 25 to 35% too narrow, by our tests."], "caution": "Some of these results are doubtful; see the notes after them.", "structure": {"cell": {"a": 4.704, "c": 3.126}, "sites": [["Zn", "2a", 0, 0, 0], ["F", "4f", 0.3032, 0.3032, 0]], "relaxed_in": "r²SCAN", "starting_structure": "a measured one from the Crystallography Open Database"}, "values": {"infrared_active_lines": 4, "strongest_line_cm-1": 388, "its_intensity_km_per_mol": 261, "total_intensity_km_per_mol": 675, "highest_polar_longitudinal_frequency_cm-1": 506, "lines": [{"frequency_cm-1": 59, "symmetry": "B1g", "relative_intensity": null, "raman_active": true, "kinetic_energy": "F 100%"}, {"frequency_cm-1": 119, "symmetry": "B1u", "relative_intensity": null, "raman_active": false, "kinetic_energy": "Zn 84%, F 16%"}, {"frequency_cm-1": 168, "symmetry": "Eu (⊥ c)", "relative_intensity": 64, "raman_active": false, "kinetic_energy": "F 73%, Zn 27%"}, {"frequency_cm-1": 246, "symmetry": "Eu (⊥ c)", "relative_intensity": 4, "raman_active": false, "kinetic_energy": "Zn 98%"}, {"frequency_cm-1": 248, "symmetry": "Eg", "relative_intensity": null, "raman_active": true, "kinetic_energy": "F 100%"}, {"frequency_cm-1": 251, "symmetry": "A2g", "relative_intensity": null, "raman_active": false, "kinetic_energy": "F 100%"}, {"frequency_cm-1": 297, "symmetry": "A2u (∥ c)", "relative_intensity": 91, "raman_active": false, "kinetic_energy": "F 63%, Zn 37%", "motion": "stretches Zn–F"}, {"frequency_cm-1": 343, "symmetry": "A1g", "relative_intensity": null, "raman_active": true, "kinetic_energy": "F 100%", "motion": "stretches Zn–F"}, {"frequency_cm-1": 360, "symmetry": "B1u", "relative_intensity": null, "raman_active": false, "kinetic_energy": "F 84%, Zn 16%", "motion": "stretches Zn–F"}, {"frequency_cm-1": 388, "symmetry": "Eu (⊥ c)", "relative_intensity": 100, "raman_active": false, "kinetic_energy": "F 88%", "motion": "stretches Zn–F"}, {"frequency_cm-1": 521, "symmetry": "B2g", "relative_intensity": null, "raman_active": true, "kinetic_energy": "F 100%", "motion": "stretches Zn–F"}]}, "measured": ["The measured highest Raman-active phonon that isn't an LO mode is 522 cm⁻¹, at room temperature, by Raman scattering, on a single crystal (Porto et al., Physical Review, 1967).", "A measured frequency includes anharmonicity, which a harmonic one leaves out, and a mode that the measurement doesn't see can lie higher."], "ground_state": {"method": "r²SCAN", "program": "dft", "energy_above_hull_meV_per_atom": 0, "magnetic_order": "none"}, "notes_on_the_results": {"notes": ["The second strongest line, at 297 cm⁻¹, is 91% as strong as the strongest, so a small error could make them change places.", "The Born charges, as means over directions and each element's atoms, are 2.29 for Zn and −1.15 for F."]}, "run_times": {"this_property": ["r²SCAN DFPT Γ-point phonons, permittivity and Born charges with their ground state (6 atoms, 128 k-points): 58 s on 4 vCPUs (Intel Xeon)."]}}